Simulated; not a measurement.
{"formula": "MgZrZnGa", "space_group": "Pmmm", "property": "Bader charges", "method": {"name": "r²SCAN, with Bader's analysis of the density", "program": "our DFT code", "known_error": "In our tests on over 100 crystals, our DFT code's and VASP's mean charges of an element differed by 0.01 e in the median, and by about 0.3 e at most, in perchlorates, where our DFT code's match a calculation with all the electrons."}, "notes": ["A Bader charge is not an oxidation state: in a salt it's usually smaller, and in an alloy it also counts how the atoms share the space.", "Our own script averages the atoms' charges, and gives any maximum of the density on a bond between two like atoms of a non-metal or metalloid to those atoms.", "Electrons between the atoms, as in an electride, count as an atom's unless the density has a maximum there."], "structure": {"cell": {"a": 3.939, "b": 4.164, "c": 4.326}, "sites": [["Mg", "1a", 0, 0, 0], ["Zr", "1g", 0, 0.5, 0.5], ["Zn", "1f", 0.5, 0.5, 0], ["Ga", "1d", 0.5, 0, 0.5]], "relaxed_in": "r²SCAN", "starting_structure": "a calculated one from the Alexandria database"}, "values": {"mean_charges_e": {"Mg": 1.5, "Zr": 1.03, "Zn": -1.13, "Ga": -1.4}, "mean_basin_volumes_Å3": {"Mg": 6.2, "Zr": 17.4, "Zn": 22.4, "Ga": 24.9}}, "ground_state": {"method": "r²SCAN", "program": "our DFT code", "energy_above_hull_meV_per_atom": 24, "magnetic_order": "none"}, "run_times": {"this_property": ["Our DFT code, r²SCAN single point with Bader charges (4 atoms, 2,904 k-points): 27 s on 4 vCPUs (AMD EPYC)."]}}